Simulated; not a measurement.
{"formula": "Sc2O2S", "space_group": "P-3m1", "property": "Bader charges", "method": {"name": "r²SCAN, with Bader's analysis of the density", "program": "our DFT code", "known_error": "In our tests on over 100 crystals, our DFT code's and VASP's mean charges of an element differed by 0.01 e in the median, and by about 0.3 e at most, in perchlorates, where our DFT code's match a calculation with all the electrons."}, "notes": ["A Bader charge is not an oxidation state: in a salt it's usually smaller, and in an alloy it also counts how the atoms share the space.", "Our own script averages the atoms' charges, and gives any maximum of the density on a bond between two like atoms of a non-metal or metalloid to those atoms.", "The remaining notes are on the crystal's structure and ground state.", "The gap in r²SCAN is typically 20 to 30% too narrow, by our tests."], "structure": {"cell": {"a": 3.531, "c": 6.257}, "sites": [["Sc", "2d", "1/3", "2/3", 0.2866], ["O", "2d", "1/3", "2/3", 0.6294], ["S", "1a", 0, 0, 0]], "relaxed_in": "r²SCAN", "starting_structure": "a calculated one from the Alexandria database"}, "values": {"mean_charges_e": {"Sc": 2.03, "O": -1.36, "S": -1.34}, "mean_basin_volumes_Å3": {"Sc": 8.9, "O": 12.9, "S": 23.9}}, "ground_state": {"method": "r²SCAN", "program": "our DFT code", "energy_above_hull_meV_per_atom": 7, "magnetic_order": "none"}, "notes_on_the_results": {"notes": ["The remaining notes are on the crystal's structure and ground state.", "The crystal lies 7 meV per atom above another structure of this formula, a measured one (COD 1537470) in space group P6_3/mmc."]}, "run_times": {"this_property": ["Our DFT code, r²SCAN single point with Bader charges (5 atoms, 648 k-points): 5 s on 4 vCPUs (AMD EPYC)."]}}